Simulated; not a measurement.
{"formula": "IrSF", "space_group": "P3m1", "property": "second-order optical susceptibility", "method": {"name": "r²SCAN perturbation theory to third order, for the electrons at low frequency with the ions held, on the structure from r²SCAN+rVV10", "program": "The DFT code, with our own scripts for the figures over directions", "known_error": "In our tests on CdTe, ZnGeP₂, GaAs and ZnO, whose gaps in r²SCAN are under 1.5 eV, the largest entries were 1.2, 1.2, 1.35 and 3.2 times those measured with infrared light (ZnO's by Zu et al., arXiv:2304.14532), and a smaller entry was far rougher."}, "notes": ["The response has local fields but no excitons, and keeps r²SCAN's own gap, which is about 1.5 eV on its k-mesh, though a mesh can miss the band edges.", "d is half of χ⁽²⁾, in Voigt's notation with x along a and z along c. Symmetry, and Kleinman's at low frequency, gives the entries that aren't listed, and all change sign in the inverted crystal.", "A powder's d is Kurtz and Perry's root mean square over orientations, which ignores phase matching. The largest d is a size, without its sign.", "The values leave out spin–orbit coupling.", "The remaining notes are on the crystal's structure and ground state.", "In our tests on compounds of Rh, Ir, Pd, Pt or Au with oxygen or a halogen, the gap in r²SCAN+rVV10 was typically 30 to 50% narrower than HSE06's, which may itself be too wide.", "With spin–orbit coupling a gap in r²SCAN+rVV10 is usually too narrow, so it needn't be nearer the real one than the gap without."], "values": {"powder_d_pm_per_V": 39.0, "largest_d_with_pump_and_harmonic_polarised_alike_pm_per_V": 57.8, "light_polarised_for_that_d": "at θ = 73° from z and φ = −30° from x", "d_pm_per_V": {"d22": 48.0, "d33": -30.6, "d31": 20.6}, "refractive_indices_for_light_polarised": {"across c": 3.294, "along c": 2.036}, "miller_ratio_pm_per_V": 0.088}, "structure": {"cell": {"a": 3.35, "c": 4.697}, "sites": [["Ir", "1a", 0, 0, 0], ["S", "1b", "1/3", "2/3", 0.241], ["F", "1c", "2/3", "1/3", 0.7481]], "relaxed_in": "r²SCAN+rVV10", "starting_structure": "a calculated one from the Alexandria database"}, "ground_state": {"method": "r²SCAN+rVV10", "program": "dft", "energy_above_hull_meV_per_atom": 23, "magnetic_order": "none"}, "notes_on_the_results": {"notes": ["Miller's ratio is the powder's d over the cube of the mean linear susceptibility. The run bounds its own numerical error at 0.12 pm/V in an entry of d."]}, "run_times": {"this_property": ["r²SCAN DFPT Raman tensors and χ⁽²⁾ with their ground state (3 atoms, 245 k-points, 968-point k-mesh for the density and further k-points of its own for the field's response): 18 s on 16 vCPUs (Intel Xeon)."]}}